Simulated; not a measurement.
{"formula": "Zr4Ru7P6", "space_group": "Im-3m", "property": "relaxed structure and formation energy", "method": {"name": "r²SCAN", "program": "dft", "known_error": "On compounds other than oxides and halides in our tests, it missed measured formation enthalpies by 0.06 eV per atom and volumes by 1.6% on average. Its competing phases and elements may have used any of our builds. Put on one zero, their energies agreed within 0.13 meV per atom in nine of ten, but about one magnetic run in fifty ended in another state."}, "notes": ["A learned potential took the relaxation's first steps, and DFT finished it. No distortion of lower symmetry was looked for, except any that an order of spins or orbitals brings, so the crystal may be unstable against one.", "The hull is built from a list of measured and predicted phases of these elements, in the same method. Most of those were relaxed by a learned potential and then loosely by DFT, which in a few left the potential's cell as it was.", "In our tests the cohesive energies of 22 transition metals missed by 0.4 eV per atom on average, and a compound carries its elements' errors in proportion.", "The states at the Fermi level are averaged over about 0.1 eV.", "A label such as Ru1 counts that element's sites, in the structure's order.", "The formation energy is relative to ω-Zr (lower in r²SCAN than its usual form), hcp Ru and black P (measured enthalpies usually start from red P or else from white P, which lies higher).", "Our list of phases has no other structure of this formula, so none was compared."], "values": {"formation_energy_eV_per_atom": -1.01, "energy_above_hull_meV_per_atom": 40, "cohesive_energy_eV_per_atom": 6.14, "band_gap_eV": 0.0, "states_at_fermi_level_per_eV_per_atom": 0.35, "unenhanced_sommerfeld_coefficient_mJ_per_K2_per_mol_of_atoms": 0.82, "density_g_per_cm3": 8.35, "volume_Å3_per_atom": 14.71, "magnetic_order": "none", "dimensions_of_bonding": 3, "is_polar": false, "nearest_neighbours_Å": {"Ru–P": 2.45, "Zr–Ru": 2.81}, "neighbours": {"Zr": "8 Ru (6 at 2.81 and 2 at 3.44 Å) and 6 P at 2.86 Å [ZrP₆ octahedron, angles 78 to 102°]", "Ru1": "6 P at 2.54 Å and 8 Zr at 3.44 Å [RuP₆ octahedron]", "Ru2": "4 P at 2.45 Å, 4 Ru at 2.81 Å and 4 Zr at 2.81 Å", "P": "5 Ru (4 at 2.45 and 1 at 2.54 Å) and 4 Zr at 2.86 Å"}, "shortest_distances_of_other_pairs_Å": {"Zr–Zr": 3.97}, "lowest_mixture_of_other_formulas": [{"formula": "Zr2Ru12P7", "space_group": "P-6", "share_of_atoms": 0.494, "formation_energy_eV_per_atom": -0.795, "structure_is_by_analogy": true}, {"formula": "ZrRuP", "space_group": "Pnma", "share_of_atoms": 0.388, "formation_energy_eV_per_atom": -1.219, "structure_is_from": "the Materials Project"}, {"formula": "ZrP", "space_group": "P6_3/mmc", "share_of_atoms": 0.118, "formation_energy_eV_per_atom": -1.557, "structure_is_from": "the Materials Project"}], "energy_above_that_mixture_meV_per_atom": 40}, "structure": {"cell": {"a": 7.938}, "sites": [["Zr", "8c", 0.25, 0.25, 0.25], ["Ru", "2a", 0, 0, 0], ["Ru", "12d", 0.25, 0, 0.5], ["P", "12e", 0.3201, 0, 0]], "relaxed_in": "r²SCAN", "before_relaxation": {"source": "a guess, made by putting other elements into a known structure and scaling its cell", "space_group": "Im-3m", "cell": {"a": 8.032}, "sites": [["Zr", "8c", 0.25, 0.25, 0.25], ["Ru", "2a", 0, 0, 0], ["Ru", "12d", 0.25, 0, 0.5], ["P", "12e", 0.3137, 0, 0]]}}, "notes_on_the_results": {"notes": ["Through its 6 P, Zr shares faces with 2 Ru, edges with 6 Zr and 6 Ru, and corners with 6 Zr (Zr–P–Zr 158°) and 12 Ru. Through its 6 P, Ru1 shares faces with 8 Zr, and corners with 24 Ru (Ru–P–Ru 126°). Through its 4 P, Ru2 shares edges with 4 Zr and 6 Ru, and corners with 8 Zr and 4 Ru (Ru–P–Ru 126°).", "No lower state came from starting with parallel spins."]}, "run_times": {"relaxation_and_ground_state": ["The learned potential PET-MAD, first guess at the structure, which DFT may not use (17 atoms): 15 s on 4 vCPUs (AMD EPYC).", "r²SCAN single point, 5 runs (17 atoms): from 6 s (5×5×5 k-mesh, light settings) to 15 s (32 k-points, spin-polarised) on 4 vCPUs (Intel Xeon), summing to 52 s.", "r²SCAN relaxation (17 atoms, 6×6×6 k-mesh, 5 steps): 8 s on 16 vCPUs (AMD EPYC).", "r²SCAN single point with band energies (17 atoms, 6×6×6 k-mesh, bands at 50 k-points): 16 s on 16 vCPUs (Intel Xeon).", "Together these used 11 vCPU-minutes."]}}